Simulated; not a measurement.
{"formula": "Rb2HfI5Br", "space_group": "I4mm", "property": "effective masses", "method": {"name": "r²SCAN+rVV10 without spin–orbit coupling or phonons, as the bare bands' conductivity masses, averaged over each edge's carriers at 300 K", "program": "The DFT code and BoltzTraP2 26.3.1", "known_error": "In our tests against HSE06 with spin–orbit coupling, r²SCAN's mean masses were 8% off for the electrons of 12 semiconductors and 13% off for the holes of nine, which were mostly too light."}, "notes": ["A carrier's mass is the harmonic mean over directions.", "The distance to the next band is the least at one k-point, among the states within 0.1 eV of the edge.", "Spin–orbit coupling on its heavy atoms can change the masses markedly.", "Spin–orbit coupling splits a degenerate valence top, and can make the holes' density-of-states mass lighter.", "Values are capped at 50 mₑ. A heavier mass is only rough, and the interpolation's noise can make it far too light.", "Coordinates of k are in the reciprocal axes of the conventional cell.", "The remaining notes are on the crystal's structure and ground state.", "The gap of a halide in r²SCAN+rVV10 is typically 25 to 35% too narrow, by our tests.", "With spin–orbit coupling a gap in r²SCAN+rVV10 is usually too narrow, so it needn't be nearer the real one than the gap without."], "structure": {"cell": {"a": 8.13, "c": 11.049}, "sites": [["Rb", "4b", 0, 0.5, 0], ["Hf", "2a", 0, 0, 0.245], ["I", "2a", 0, 0, 0.5012], ["I", "8c", 0.2475, 0.2475, 0.2501], ["Br", "2a", 0, 0, 0.0115]], "relaxed_in": "r²SCAN+rVV10", "starting_structure": "a calculated one from the Alexandria database"}, "values": {"electron_mass_mₑ": 1.1, "electron_masses_by_direction_mₑ": {"in the ab plane": 0.76, "along c": "over 50"}, "electron_density_of_states_mass_mₑ": 3.0, "effective_density_of_conduction_states_at_300_K_per_cm3": 1.3e+20, "conduction_bottom_at": "zone-boundary point k = (0, 0, 1)", "distance_to_the_next_conduction_band_eV": 0.06, "hole_mass_mₑ": 1.0, "hole_masses_by_direction_mₑ": {"in the ab plane": 1.3, "along c": 0.7}, "hole_density_of_states_mass_mₑ": 2.6, "effective_density_of_valence_states_at_300_K_per_cm3": 1.1e+20, "valence_top_at": "Γ", "distance_to_the_next_valence_band_eV": 0.0}, "ground_state": {"method": "r²SCAN+rVV10", "program": "dft", "energy_above_hull_meV_per_atom": 12, "magnetic_order": "none"}, "notes_on_the_results": {"notes": ["The conduction band comes within 0.02 eV of its bottom at Γ too.", "Electrons, whose edge lies at the zone-boundary point k = (0, 0, 1): 0.76 mₑ in the ab plane and 95 along c, with a harmonic mean of 1.13. Their band comes within 0.02 eV of that edge at Γ, where the gap counts as direct. Their density-of-states mass, with all bands and valleys, is 3.00 mₑ. At the edge's own wavevector, the next band lies 0.79 eV higher. Among the states within 0.1 eV of the edge, that vertical distance falls to about 0.06 eV.", "Two bands meet at the valence top, to within 5 meV."]}, "run_times": {"this_property": ["r²SCAN+rVV10 single point with band energies, 3 runs (9 atoms, 3×3×3 k-mesh): from 15 s (bands at 1 k-point) to 28 s (bands at 26 k-points) on 4 vCPUs (Intel Xeon), summing to 70 s.", "r²SCAN+rVV10 single point with band energies, 4 runs (9 atoms, 3×3×3 k-mesh): from 18 s to 38 s (both of those: bands at 320 k-points) on 16 vCPUs, summing to 2.0 min.", "BoltzTraP2, band interpolation and Boltzmann transport (9 atoms, 9 bands, 390 irreducible k-points): 8 s on 4 vCPUs (AMD EPYC).", "Together these used 37 vCPU-minutes."]}}